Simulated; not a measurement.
{"formula": "InAsS", "space_group": "P2_1/m", "property": "lattice thermal conductivity", "of": {"temperature_K": 300}, "method": {"name": "the phonons' Boltzmann equation with three-phonon, four-phonon and isotope scattering but none by electrons, and wave-like tunnelling between branches, on forces from r²SCAN+rVV10", "program": "The DFT code, phono3py 4.13 and FourPhonon 1.3, with our own scripts for the force constants", "known_error": "In our test of r²SCAN near 300 K on 7 crystals with such strongly damped phonons, it was typically a factor of 1.4 from the measured value, and mostly too low. None of those was a metal or a magnet, or held hydrogen."}, "notes": ["The crystal is taken as perfectly ordered, and any mixing of its elements on one kind of site, as in a solid solution, would usually lower the conductivity, and greatly if their masses differ widely.", "The conductivity is a mean over directions, for the perfect lattice as it is at 0 K, whether or not that survives to this temperature.", "The force constants were fitted to the forces in 244 randomly displaced supercells, without the long-range forces of Born charges, which need a gap.", "The strongest bonds set the cubic forces' share, which says little of a loosely held atom.", "The carriers' medians are weighted by the heat that each mode carries, and that of the free path needn't be the product of the other two. These medians follow whichever modes still carry the heat, so more scattering can raise them.", "The carriers' speed along a direction is only its part that way, and the figures that name no direction are of the mean.", "Branches are counted from the lowest at each wavevector.", "The phonons' mesh has 2,023 wavevectors, and a listed mode's share of the heat is that of all its equivalent wavevectors together. The modes nearest Γ also stand for the longer waves that the mesh misses, so their shares, and those of the lowest frequencies, depend on the mesh. The four-phonon rates are sampled at random, so the lifetime and share of a mode that is scattered mostly that way can be far off.", "Tunnelling between branches is in the conductivity, and is left out of the shares of the heat and of the medians.", "The grains' walls are taken to scatter every phonon. The values by axis within one grain have the bulk crystal's tunnelling.", "The heat capacity and the diffusivity too are the vibrations' alone.", "The supercells' electrons are smeared by 0.2 eV, which weakens any anomaly that comes from the Fermi surface.", "Wavevectors q are in the reciprocal axes of the conventional cell."], "caution": "Some of these results are doubtful; see the notes after them.", "structure": {"cell": {"a": 3.993, "b": 3.859, "c": 8.482, "beta": 94.36}, "sites": [["In", "2e", 0.2771, 0.25, 0.1715], ["As", "2e", 0.2983, 0.25, 0.485], ["S", "2e", 0.2272, 0.25, 0.8705]], "relaxed_in": "r²SCAN+rVV10", "starting_structure": "a calculated one from the Alexandria database"}, "values": {"conductivity_W_per_m_K": 1.5, "conductivity_by_axis_W_per_m_K": {"a": 1.6, "b": 2.0, "c": 0.89}, "isotopically_pure_conductivity_W_per_m_K": 1.5, "conductivity_in_100_nm_grains_W_per_m_K": 1.4, "conductivity_by_axis_within_one_100_nm_grain_W_per_m_K": {"a": 1.4, "b": 1.9, "c": 0.81}, "frequency_below_which_heat_is_carried_in_100_nm_grains_cm-1": {"50%": 76, "90%": 190}, "percent_of_heat_by_the_lowest_three_branches_in_100_nm_grains": 32, "lattice_thermal_diffusivity_mm2_per_s": 0.83, "isochoric_heat_capacity_MJ_per_m3_K": 1.8, "heat_carriers": {"median_free_path_nm": 4.3, "median_speed_km_per_s": 2.0, "median_lifetime_ps": 2.2, "percent_of_heat_capacity_that_carries_half_the_heat": 5.8}, "heat_carriers_along_the_best_direction": {"median_speed_km_per_s": 1.7, "median_lifetime_ps": 2.0, "percent_of_heat_capacity_that_carries_half_the_heat": 3.9}, "heat_carriers_along_the_worst_direction": {"median_speed_km_per_s": 1.3, "median_lifetime_ps": 2.5, "percent_of_heat_capacity_that_carries_half_the_heat": 1.4}, "frequency_below_which_heat_is_carried_cm-1": {"50%": 73, "90%": 186}, "percent_of_heat_by_frequency_cm-1": {"0 to 25": 12, "25 to 50": 17, "50 to 75": 23, "75 to 100": 22, "100 to 125": 9, "125 to 150": 2, "150 to 175": 3, "175 to 200": 5, "200 to 225": 4, "over 225": 2}, "percent_of_heat_by_branch": {"1": 13, "2": 10, "3": 12, "4": 12, "5": 13, "6": 8, "7 to 18": 32}, "modes_that_carry_the_most_heat": [{"branch": 1, "at": "q = (1/17, 0, 0)", "equivalent_wavevectors": 2, "frequency_cm-1": 10, "speed_km_per_s": 2.1, "lifetime_ps": 80, "percent_of_heat": 1.6}, {"branch": 2, "at": "q = (0, 0, 1/7)", "equivalent_wavevectors": 2, "frequency_cm-1": 12, "speed_km_per_s": 2.3, "lifetime_ps": 50, "percent_of_heat": 1.3}, {"branch": 1, "at": "q = (1/17, 1/17, 0)", "equivalent_wavevectors": 4, "frequency_cm-1": 15, "speed_km_per_s": 2.1, "lifetime_ps": 28, "percent_of_heat": 1.0}, {"branch": 3, "at": "q = (1/17, 0, 0)", "equivalent_wavevectors": 2, "frequency_cm-1": 19, "speed_km_per_s": 4.0, "lifetime_ps": 12, "percent_of_heat": 0.8}, {"branch": 2, "at": "q = (1/17, 1/17, 0)", "equivalent_wavevectors": 4, "frequency_cm-1": 16, "speed_km_per_s": 2.2, "lifetime_ps": 21, "percent_of_heat": 0.8}, {"branch": 7, "at": "q = (1/17, 1/17, 2/7)", "equivalent_wavevectors": 4, "frequency_cm-1": 63, "speed_km_per_s": 4.0, "lifetime_ps": 7.7, "percent_of_heat": 0.7}, {"branch": 2, "at": "q = (0, 1/17, 1/7)", "equivalent_wavevectors": 4, "frequency_cm-1": 20, "speed_km_per_s": 2.7, "lifetime_ps": 12, "percent_of_heat": 0.7}, {"branch": 1, "at": "q = (1/17, 1/17, 1/7)", "equivalent_wavevectors": 4, "frequency_cm-1": 20, "speed_km_per_s": 2.1, "lifetime_ps": 18, "percent_of_heat": 0.6}], "heat_capacity_weighted_anharmonic_linewidth_percent_of_frequency": 7.7, "cubic_forces_at_classical_thermal_displacements_percent_of_harmonic": 18, "four_phonon_percent_of_heat_carrying_phonons_scattering": 30, "tunnelling_percent_of_conductivity": 12}, "ground_state": {"method": "r²SCAN+rVV10", "program": "dft", "energy_above_hull_meV_per_atom": 47, "magnetic_order": "none"}, "notes_on_the_results": {"notes": ["In r²SCAN+rVV10 the crystal has no gap, or one of under 0.1 eV. Heat that electrons carry, which is most of a good metal's, is left out, and so is their scattering of phonons. In our test, InAs, InSb and black phosphorus, whose calculated gaps are under 0.1 eV, came within 13% of their measured conductivities. Cu, TiC and θ-TaN came within 15% of the lattice's part in published calculations that have that scattering, but W was 4 times as high. Al was about 2 to 3.5 times as high as published even without it. TiN, HfN, TaC and NbC, which were checked for their high values, were 4 to 9 times as high as published lattice parts.", "The conductivity would be 51% higher without four-phonon scattering, and 5% lower in the relaxation-time approximation.", "Our own correction for the longest sound waves, which phono3py's mesh samples poorly, gives 4% of the conductivity.", "Tunnelling isn't calculated again for the mean values without four-phonon scattering, with one isotope of each element and in grains, but is held at 0.18 W/(m K).", "By the fitted force constants, the lowest optical mode at Γ is 25 cm⁻¹, moving the atoms mostly along a, with 99% of its kinetic energy on In; and the lowest mode of the waves that double the cell, at q = (0, 0, 1/2), is 20 cm⁻¹, moving the atoms mostly along a, with 97% of its kinetic energy on In. Under 40 cm⁻¹ the fit can be off by tens of cm⁻¹, and can hide a weak instability. But a separate calculation by frozen waves gave 8 cm⁻¹ for the lowest mode of the waves that double the cell. So at least one of the two calculations is off there, and the conductivity may be too.", "At 300 K its phonons are strongly damped. Heat then also shifts their frequencies, which is left out, and can change the value by a third or more.", "In its harmonic spectrum, by frozen waves, a mode at Γ or on the zone's boundary is too soft, beside the calculation's noise, to be sure of its frequency or that it's real.", "The remaining notes are on the crystal's structure and ground state.", "The crystal's strongest bonds, judged by their lengths, formed layers before its relaxation, and now form a three-dimensional network.", "Started from a learned potential's guess instead, DFT relaxes the crystal into another form, with space group P2_1/m and 23.85 Å³ per atom, which is 15 meV per atom lower, and which the energy above the hull doesn't count."]}, "run_times": {"this_property": ["Drawing of randomly displaced supercells: 1 s on 4 vCPUs (AMD EPYC).", "r²SCAN+rVV10 single point, 248 runs: from 10 s (18 atoms, 45 k-points) to 95 s (30 atoms, 84 k-points) on 16 vCPUs, summing to 2.5 h.", "phono3py and FourPhonon, phonon Boltzmann transport with three-phonon scattering and randomly sampled four-phonon processes, after a fit of force constants to given forces (6 atoms, 2,023 three-phonon q-points): 5.8 min on 16 vCPUs (AMD EPYC).", "Together these used 41 vCPU-hours."]}}